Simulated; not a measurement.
{"formula": "K3Sr2SbO6", "space_group": "C2/m", "property": "relaxed structure and formation energy", "method": {"name": "r²SCAN", "program": "dft", "known_error": "On oxides and halides in our tests, it missed measured formation enthalpies by 0.07 eV per atom and volumes by 1% on average. Its competing phases and elements may have used any of our builds. Put on one zero, their energies agreed within 0.13 meV per atom in nine of ten, but about one magnetic run in fifty ended in another state."}, "notes": ["A learned potential took the relaxation's first steps, and DFT finished it. No distortion of lower symmetry was looked for, except any that an order of spins or orbitals brings, so the crystal may be unstable against one.", "The values with spin–orbit coupling rest on a further run, with no atom moved. All the others leave it out.", "The hull is built from a list of measured and predicted phases of these elements, in the same method. Most of those were relaxed by a learned potential and then loosely by DFT, which in a few left the potential's cell as it was.", "A label such as K1 counts that element's sites, in the structure's order.", "The formation energy is relative to bcc K, fcc Sr (ferromagnetic in r²SCAN, unlike the real metal; the moments lower that metal by about 8 meV per Sr atom), rhombohedral Sb and O₂ molecules.", "Our list of phases has no other structure of this formula, so none was compared.", "The gap in r²SCAN is typically 20 to 30% too narrow, by our tests."], "structure": {"cell": {"a": 6.126, "b": 10.603, "c": 6.474, "beta": 108.59}, "sites": [["K", "2a", 0, 0, 0], ["K", "4g", 0, 0.3359, 0], ["Sr", "4h", 0, 0.1669, 0.5], ["Sb", "2d", 0, 0.5, 0.5], ["O", "4i", 0.287, 0, 0.6869], ["O", "8j", 0.2011, 0.362, 0.6889]], "relaxed_in": "r²SCAN", "before_relaxation": {"source": "a calculated one from the Alexandria database", "space_group": "C2/m", "cell": {"a": 6.198, "b": 10.732, "c": 6.563, "beta": 108.6}, "sites": [["K", "2a", 0, 0, 0], ["K", "4g", 0, 0.3375, 0], ["Sr", "4h", 0, 0.1669, 0.5], ["Sb", "2d", 0, 0.5, 0.5], ["O", "4i", 0.2856, 0, 0.6861], ["O", "8j", 0.2017, 0.3614, 0.6889]]}}, "values": {"formation_energy_eV_per_atom": -2.174, "energy_above_hull_meV_per_atom": 0, "cohesive_energy_eV_per_atom": 4.32, "band_gap_eV": 2.99, "gap_is_direct": false, "least_direct_gap_eV": 3.0, "density_g_per_cm3": 4.25, "volume_Å3_per_atom": 16.61, "magnetic_order": "none", "formation_energy_with_spin_orbit_eV_per_atom": -2.17, "band_gap_with_spin_orbit_eV": 2.99, "least_direct_gap_with_spin_orbit_eV": 3.0, "dimensions_of_bonding": 3, "is_polar": false, "nearest_neighbours_Å": {"Sb–O": 2.04, "Sr–O": 2.52, "K–O": 2.67}, "neighbours": {"K1": "6 O (4 at 2.68 and 2 at 3.08 Å)", "K2": "6 O (2 at 2.67, 2 at 2.69 and 2 at 3.08 Å)", "Sr": "6 O at 2.52 Å", "Sb": "6 O (2 at 2.04 and 4 at 2.05 Å) [SbO₆ octahedron]", "O1": "1 Sb at 2.04 Å, 2 Sr at 2.52 Å and 3 K (2 at 2.67 and 1 at 3.08 Å)", "O2": "1 Sb at 2.05 Å, 2 Sr at 2.52 Å and 3 K (1 at 2.68, 1 at 2.69 and 1 at 3.08 Å)"}, "shortest_distances_of_other_pairs_Å": {"K–K": 3.48, "Sr–Sb": 3.53, "Sr–Sr": 3.53, "K–Sb": 3.68, "K–Sr": 3.68}, "lowest_mixture_of_other_formulas": [{"formula": "K3SbO4", "space_group": "P-1", "share_of_atoms": 0.667, "formation_energy_eV_per_atom": -1.741, "structure_is_by_analogy": true}, {"formula": "SrO", "space_group": "Fm-3m", "share_of_atoms": 0.333, "formation_energy_eV_per_atom": -2.976, "structure_is_from": "the Materials Project"}], "energy_above_that_mixture_meV_per_atom": -21}, "notes_on_the_results": {"notes": ["Through its 6 O, Sr shares edges with 3 Sr and 3 Sb. Through its 6 O, Sb shares edges with 6 Sr. That count leaves out K.", "The relaxed crystal is itself among the listed phases, one from Alexandria.", "No moments survive from a start with parallel spins.", "The band gap is indirect, from a point near k = (0.42, 0.5, 0.25) to Γ. The least direct gap lies at Γ. Here k is in the reciprocal axes of the conventional cell."]}, "run_times": {"relaxation_and_ground_state": ["The learned potential PET-MAD, first guess at the structure, which DFT may not use (12 atoms): 12 s on 4 vCPUs (AMD EPYC).", "r²SCAN single point, 3 runs (12 atoms): from 7 s (45 k-points, spin-polarised) to 15 s (192 k-points) on 4 vCPUs, summing to 31 s.", "r²SCAN relaxation (12 atoms, 45 k-points, 4 steps): 21 s on 4 vCPUs (Intel Xeon Platinum 8375C).", "r²SCAN single point with band energies, 2 runs (12 atoms, 45 k-points): 6 s (bands at 42 k-points) and 15 s (bands at 84 k-points) on 4 vCPUs.", "r²SCAN+SOC single point with band energies (12 atoms, 32 k-points, bands at 12 k-points): 9 s on 16 vCPUs (AMD EPYC).", "Together these used 8.1 vCPU-minutes."]}}